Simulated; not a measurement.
{"formula": "Pt2Al3", "space_group": "P-3m1", "property": "relaxed structure and ground state", "method": {"name": "r²SCAN", "program": "ABINIT 10.8.3", "in_general": "The crystal is relaxed with density functional theory in ABINIT, a plane-wave PAW code, using r²SCAN, a meta-GGA functional, with spin. DFT starts from a learned potential's guess (PET-MAD or PET-OMat) where that lies near the starting structure, and from the starting structure too where the guess goes far. A few collinear magnetic orders are tried wherever a moment survives, and the relaxation keeps the starting symmetry unless such an order lowers it. All this is at 0 K, for perfectly ordered crystals, without zero-point energy, spin–orbit coupling, a Hubbard U or long-range dispersion forces. ABINIT's PAW files are the JTH set, which was made with PBE."}, "values": {"volume_Å3_per_atom": 15.98, "density_g_per_cm3": 9.79, "formation_energy_eV_per_atom": -1.09, "band_gap_eV": 0.0, "magnetic_order": "none"}, "structure": {"cell": {"a": 4.215, "c": 5.194}, "sites": [["Pt", "2d", "1/3", "2/3", 0.1666], ["Al", "1a", 0, 0, 0], ["Al", "2d", "1/3", "2/3", 0.6468]], "relaxed_in": "r²SCAN", "starting_structure": "a calculated one from the Materials Project", "before_relaxation": {"space_group": "P-3m1", "cell": {"a": 4.207, "c": 5.189}, "sites": [["Pt", "2d", "1/3", "2/3", 0.1661], ["Al", "1a", 0, 0, 0], ["Al", "2d", "1/3", "2/3", 0.6468]]}}, "notes_on_the_results": {"notes": ["Relaxed Pt₂Al₃: space group P-3m1, 5 atoms in the primitive cell, 15.98 Å³ per atom, 9.79 g/cm³", "Neighbours: Pt has 8 Al at 2.49 to 2.70 Å and 3 Pt at 2.99 Å. Al1 has 6 Pt at 2.58 Å and 6 Al at 3.05 Å. Al2 has 5 Pt (1 at 2.49, 3 at 2.62 and 1 at 2.70 Å) and 6 Al (3 at 2.87 and 3 at 3.05 Å).", "Formation energy: −1.090 eV per atom, from fcc Pt (space group Fm-3m) and fcc Al (space group Fm-3m).", "Magnetism: no moments. No lower state came from starting with parallel spins.", "Band gap (r²SCAN): none, so it is a metal. The density of states at the Fermi level, averaged over about 0.1 eV, is 0.17 per eV per atom."]}, "run_times": {"this_calculation": ["ABINIT, r²SCAN single point, 4 runs (5 atoms): from 46 s (288 k-points, light settings) to 84 s (288 k-points, spin-polarised, light settings) on 16 vCPUs, summing to 4.5 min.", "The learned potential PET-OMat, finite-difference Hessian to precondition DFT's relaxation, 2 runs (5 atoms): 10 to 12 s each on 4 vCPUs (AMD EPYC).", "ABINIT, r²SCAN relaxation, 2 runs (5 atoms, 2 steps): 1.7 min (288 k-points) and 2.2 min (800 k-points) on 16 vCPUs (AMD EPYC).", "ABINIT, r²SCAN single point with band energies (5 atoms, 800 k-points, bands at 208 k-points): 2.1 min on 16 vCPUs (AMD EPYC).", "Together these used 2.8 vCPU-hours."]}}